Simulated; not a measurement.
{"material": "amorphous SiO₂/largely crystalline HfO₂ with an oxide layer of 50% W and 50% Yb, at 10.9×10¹⁴ cations/cm²", "family": "thinner and thicker dipole layers between amorphous silica and largely crystalline hafnia", "design": {"dopant": "Yb", "codopant": "W", "share": 50, "cations": 12}, "added_cations_1e14_per_cm2": {"W": 5.44, "Yb": 5.44}, "method": "Learned potentials made this structure. NEP89 quenched the two films, and PET-MAD relaxed them, and then, with every mass set to 25 u, melted the middle of the stack at 5000 K, held it at 3200 K for 4.5 ps, cooled it to 1400 K in 9 ps and then to 100 K, and relaxed it. r²SCAN in VASP at 420 eV (PAW, Γ point, dipole correction) then relaxed it for up to 12 steps, towards 0.12 eV/Å. Atoms tagged 0 stayed where the potentials put them, and those tagged 2 moved as one body. A threshold shift is the vacuum step of a blank, which is the same stack with a layer of HfO₂, less this stack's. The learned potential is poor for open 4f shells, so it melted Lu in place of Yb, and only the DFT relaxation tells the two apart. There Yb is trivalent, with its 4f electrons held in the core, so their levels are left out of the gap. Our DFT code has no PAW file of Eu, Gd or Yb with 4f in the core, so VASP calculated these cells. The undoped ones are our DFT code's. The blank's layer has as many cations as this one. What HSE06 adds to the blank is taken from a blank with eight. No cell was tested for whether bonds still join the silica to the hafnia.", "check_against_measurements": "At this dose the method failed its check. With La, Al and Y, mean shifts from the blank were 0.37 V off, where predicting no shift gives 0.29, though the three came out in the measured order. From the stack with no layer, which wasn't the check's zero, they were 0.20 V off. The measured values were interpolated or scaled from other doses, and the other elements and quantities are unchecked at this one. No measured shift was compared for W. No measured shift was compared for Yb.", "limits": "There is no silicon channel, gate metal or fixed charge, and the layer was put at the interface by hand. The potentials have no explicit long-range electrostatics. PET-MAD's energies favour large dipoles more than r²SCAN's do, so it probably exaggerates differences between layers. The slab's free faces can set its gap. The melt's height is fixed by an assumed volume for each oxide, which the added thickness mostly repeats.", "note": "This is one small glass. Its step scatters from glass to glass by 0.6 to 1.2 V, depending on the layer, so only the mean of many is a prediction. A state's shares are of its weight inside VASP's PAW spheres, and another division would give other shares.", "zero_of_the_shifts": "The blank only adds HfO₂ to HfO₂, which should shift nothing, yet its vacuum step lies 0.41 ± 0.05 V from that of the stack with no layer, for an unknown cause. So the zero of these shifts is unsure by about that much, and those from the blank were mostly more negative than the measured ones. This layer's mean shift is negative from the blank and positive from the stack with no layer, so the calculation doesn't show which way it moves a threshold.", "threshold_shift_of_all_cells_V": {"mean": -0.281, "standard_error": 0.092, "cells": 128, "mean_from_the_stack_with_no_layer": 0.129}, "r2SCAN": {"vacuum_step_hafnia_less_silica_eV": -0.963, "slab_gap_eV": 2.693, "highest_filled_state_shares": {"O": 0.93, "Si": 0.0, "Hf": 0.07, "W": 0.0, "Yb": 0.0}, "lowest_empty_state_shares": {"O": 0.2, "Si": 0.0, "Hf": 0.06, "W": 0.68, "Yb": 0.06}, "threshold_shift_V": -0.896, "largest_force_left_eV_per_angstrom": 1.018, "dopants": {"W": {"effective_coordination_number": 4.23, "oxygen_bond_angstrom": 1.819, "share_of_its_oxygens_on_Si": 0.19, "share_of_its_oxygens_on_Hf": 0.33}, "Yb": {"effective_coordination_number": 5.25, "oxygen_bond_angstrom": 2.206, "share_of_its_oxygens_on_Si": 0.24, "share_of_its_oxygens_on_Hf": 0.32}}, "Si_O_Si_bridges": 43, "oxygens_on_one_Si": 10, "O_O_bonds": 0}, "structure_from_the_learned_potentials": {"cell_angstrom": [10.5, 10.5, 32.0], "elements": "O Si O O O O Si O O O Si O O Si O O Si Si Si O O Si O O O Si Si O Si O O O Si O O Si Si O O Si O Si O Si O O O O Si Si O O Si O O Si O O Si O O O O O O O Si O O O Si O O O Hf O O O O O Hf O O Hf O O Hf O O O Hf O O O Hf O O O Hf O Hf O O O O O O O O O O O Hf O O Hf Hf Hf O O Hf O O Hf Hf Hf Hf Hf Hf Hf O O O Hf Hf Hf O O O O O O Hf O W O Yb W O O O O O O O W Yb O O O W Yb O O O Yb O O W O O O Yb O Yb W O O O O O O O", "tags": "010010001011001101110100101100110100100110001000000100100001011101101111112212221112112212212112212111222112122222112122222121222111111121111212111111111111111111111111111111111111111", "positions_angstrom": [[7.891, 5.193, 6.546], [9.228, 2.032, 10.905], [6.822, 0.282, 8.276], [1.609, 0.13, 8.226], [2.248, 0.8, 10.25], [0.536, 1.276, 6.105], [8.693, 3.921, 7.21], [8.406, 7.182, 8.247], [2.875, 7.122, 12.863], [0.491, 7.145, 8.14], [8.729, 4.764, 10.308], [7.878, 1.825, 10.037], [2.058, 3.404, 5.596], [9.74, 7.282, 9.186], [9.554, 6.137, 10.307], [7.095, 9.053, 10.167], [4.563, 2.6, 8.485], [1.748, 6.429, 11.961], [1.73, 3.627, 13.208], [6.606, 7.407, 12.0], [5.439, 8.671, 7.979], [10.223, 8.722, 11.71], [3.94, 5.146, 5.457], [1.858, 6.798, 5.867], [2.171, 6.254, 10.355], [4.308, 0.776, 6.156], [7.193, 8.888, 11.779], [0.404, 7.333, 12.172], [6.03, 9.64, 9.13], [7.02, 7.79, 6.073], [0.7, 9.806, 12.431], [3.561, 9.81, 11.867], [7.302, 1.797, 8.542], [10.035, 8.632, 10.069], [4.41, 7.724, 5.712], [0.564, 7.515, 6.543], [4.786, 0.08, 12.767], [9.622, 7.086, 5.915], [4.414, 2.258, 5.407], [4.001, 2.765, 11.478], [9.221, 1.213, 12.228], [1.221, 1.483, 9.029], [6.127, 2.892, 8.582], [3.434, 6.524, 6.193], [2.973, 4.087, 14.284], [3.928, 3.719, 7.53], [5.436, 10.142, 5.799], [4.317, 1.161, 7.748], [8.194, 6.815, 6.667], [3.628, 3.622, 5.941], [8.135, 2.38, 7.258], [1.262, 4.993, 12.537], [0.884, 2.815, 6.525], [3.536, 6.479, 7.803], [10.345, 1.657, 9.767], [1.424, 10.497, 6.604], [8.848, 4.271, 8.771], [2.868, 0.084, 5.868], [5.616, 8.594, 6.362], [9.403, 3.632, 11.216], [0.703, 9.109, 6.286], [6.262, 9.962, 12.52], [2.524, 2.768, 12.1], [4.81, 10.364, 9.878], [10.112, 3.799, 6.437], [3.854, 2.631, 9.888], [3.335, 6.96, 9.424], [1.507, 2.741, 8.041], [4.701, 6.598, 10.29], [8.714, 8.907, 12.309], [3.263, 10.021, 10.253], [2.966, 8.574, 9.55], [6.432, 9.392, 19.106], [2.834, 1.952, 19.294], [10.077, 0.626, 25.063], [8.329, 10.01, 24.776], [10.069, 0.777, 22.912], [6.577, 9.688, 26.588], [8.328, 7.287, 24.584], [8.325, 2.037, 24.577], [8.264, 7.223, 22.41], [9.315, 7.691, 18.052], [9.045, 0.677, 15.556], [4.826, 8.541, 26.165], [9.925, 3.326, 22.501], [1.56, 8.973, 21.38], [1.326, 8.542, 26.169], [1.326, 4.764, 24.779], [9.959, 8.536, 22.803], [4.826, 10.011, 24.774], [8.326, 3.288, 26.163], [6.586, 0.91, 22.893], [8.327, 4.762, 24.777], [6.779, 8.652, 22.469], [10.081, 9.87, 21.31], [3.078, 1.995, 26.532], [3.081, 7.247, 26.541], [3.378, 3.057, 16.973], [6.576, 5.876, 25.068], [2.859, 0.835, 22.669], [6.708, 4.651, 20.255], [0.116, 2.414, 17.189], [4.824, 4.763, 24.778], [6.573, 7.248, 26.536], [6.576, 1.996, 26.531], [4.474, 9.278, 21.626], [10.405, 3.844, 19.804], [4.823, 7.288, 24.581], [3.912, 8.672, 16.745], [4.824, 2.037, 24.577], [10.073, 1.994, 26.536], [1.326, 10.012, 24.776], [3.076, 0.626, 25.062], [1.323, 7.29, 24.587], [8.828, 8.295, 20.608], [8.27, 1.92, 22.431], [8.328, 8.54, 26.167], [3.161, 5.125, 21.0], [3.075, 9.688, 26.589], [1.323, 2.039, 24.579], [4.825, 3.288, 26.163], [10.078, 9.687, 26.592], [10.074, 7.245, 26.545], [1.21, 7.414, 22.54], [10.076, 5.878, 25.071], [1.287, 1.974, 22.46], [1.325, 3.29, 26.165], [6.578, 0.625, 25.061], [3.075, 5.878, 25.07], [6.293, 10.264, 21.28], [10.145, 6.03, 22.974], [2.803, 5.127, 19.017], [5.06, 0.656, 17.461], [7.551, 7.609, 19.196], [5.08, 7.396, 22.296], [4.709, 2.162, 18.743], [6.576, 4.436, 26.591], [1.059, 6.109, 20.943], [8.312, 0.406, 21.031], [1.773, 3.791, 21.739], [4.956, 0.951, 20.298], [10.076, 4.435, 26.593], [2.954, 10.431, 20.656], [3.074, 4.436, 26.593], [5.506, 9.379, 17.363], [5.812, 7.31, 17.89], [1.702, 9.46, 17.021], [9.979, 6.589, 16.828], [6.71, 9.28, 16.174], [4.852, 1.623, 12.237], [8.539, 6.019, 15.912], [10.422, 10.221, 18.021], [5.564, 5.644, 13.447], [8.679, 5.479, 21.106], [3.098, 6.361, 22.838], [9.453, 1.062, 17.243], [6.596, 5.402, 16.924], [0.708, 2.746, 14.003], [5.758, 3.705, 15.571], [4.721, 4.199, 11.581], [4.065, 4.121, 15.717], [10.413, 0.833, 13.883], [1.4, 10.203, 15.145], [6.544, 6.784, 20.704], [0.975, 0.848, 20.77], [1.518, 3.457, 18.4], [0.362, 5.226, 17.479], [2.87, 9.224, 18.995], [10.319, 4.71, 21.335], [5.835, 3.864, 18.501], [4.166, 10.26, 14.186], [7.219, 5.027, 10.916], [2.447, 9.079, 13.615], [7.723, 5.63, 18.65], [3.667, 7.103, 18.51], [5.716, 5.788, 11.731], [6.591, 6.095, 23.007], [4.213, 5.693, 16.52], [4.896, 4.267, 21.018], [7.5, 3.106, 21.108], [8.018, 1.483, 18.117], [0.793, 7.621, 16.139], [4.016, 6.921, 20.555]]}, "structure_after_r2SCAN": {"cell_angstrom": [10.5, 10.5, 32.0], "elements": "O Si O O O O Si O O O Si O O Si O O Si Si Si O O Si O O O Si Si O Si O O O Si O O Si Si O O Si O Si O Si O O O O Si Si O O Si O O Si O O Si O O O O O O O Si O O O Si O O O Hf O O O O O Hf O O Hf O O Hf O O O Hf O O O Hf O O O Hf O Hf O O O O O O O O O O O Hf O O Hf Hf Hf O O Hf O O Hf Hf Hf Hf Hf Hf Hf O O O Hf Hf Hf O O O O O O Hf O W O Yb W O O O O O O O W Yb O O O W Yb O O O Yb O O W O O O Yb O Yb W O O O O O O O", "tags": "010010001011001101110100101100110100100110001000000100100001011101101111112212221112112212212112212111222112122222112122222121222111111121111212111111111111111111111111111111111111111", "positions_angstrom": [[7.891, 5.193, 6.546], [9.226, 2.026, 10.896], [6.822, 0.282, 8.276], [1.609, 0.13, 8.226], [2.256, 0.801, 10.238], [0.536, 1.276, 6.105], [8.693, 3.921, 7.21], [8.406, 7.182, 8.247], [2.946, 7.097, 12.793], [0.491, 7.145, 8.14], [8.706, 4.772, 10.304], [7.876, 1.811, 10.035], [2.058, 3.404, 5.596], [9.74, 7.282, 9.186], [9.55, 6.133, 10.307], [7.081, 9.028, 10.176], [4.563, 2.6, 8.485], [1.775, 6.407, 11.933], [1.658, 3.581, 13.146], [6.421, 7.518, 12.103], [5.439, 8.671, 7.979], [10.226, 8.679, 11.728], [3.94, 5.146, 5.457], [1.858, 6.798, 5.867], [2.18, 6.218, 10.334], [4.308, 0.776, 6.156], [7.167, 8.922, 11.796], [0.426, 7.29, 12.162], [6.03, 9.64, 9.13], [7.02, 7.79, 6.073], [0.724, 9.733, 12.466], [3.59, 9.857, 11.897], [7.302, 1.797, 8.542], [10.039, 8.625, 10.085], [4.41, 7.724, 5.712], [0.564, 7.515, 6.543], [4.818, 0.164, 12.767], [9.622, 7.086, 5.915], [4.414, 2.258, 5.407], [3.937, 2.825, 11.479], [9.263, 1.159, 12.188], [1.221, 1.483, 9.029], [6.127, 2.892, 8.582], [3.434, 6.524, 6.193], [2.972, 3.917, 14.149], [3.928, 3.719, 7.53], [5.436, 10.142, 5.799], [4.317, 1.161, 7.748], [8.194, 6.815, 6.667], [3.628, 3.622, 5.941], [8.135, 2.38, 7.258], [1.257, 5.004, 12.561], [0.884, 2.815, 6.525], [3.536, 6.479, 7.803], [10.346, 1.695, 9.756], [1.424, 10.497, 6.604], [8.848, 4.271, 8.771], [2.868, 0.084, 5.868], [5.616, 8.594, 6.362], [9.33, 3.627, 11.235], [0.703, 9.109, 6.286], [6.311, 10.105, 12.47], [2.41, 2.76, 11.984], [4.812, 10.366, 9.88], [10.112, 3.799, 6.437], [3.884, 2.649, 9.897], [3.351, 6.947, 9.422], [1.507, 2.741, 8.041], [4.73, 6.582, 10.257], [8.698, 8.818, 12.314], [3.27, 10.022, 10.276], [2.972, 8.559, 9.603], [6.41, 9.27, 18.815], [2.793, 1.869, 19.08], [10.017, 0.489, 24.617], [8.269, 9.873, 24.33], [10.012, 0.653, 22.492], [6.517, 9.551, 26.142], [8.268, 7.15, 24.138], [8.264, 1.9, 24.13], [8.212, 7.108, 21.976], [9.553, 7.289, 17.884], [8.976, 0.385, 15.415], [4.766, 8.404, 25.719], [9.88, 3.175, 22.04], [1.517, 8.858, 20.998], [1.266, 8.405, 25.722], [1.265, 4.627, 24.332], [9.914, 8.395, 22.358], [4.766, 9.874, 24.327], [8.266, 3.151, 25.716], [6.555, 0.772, 22.478], [8.267, 4.625, 24.33], [6.726, 8.494, 22.093], [10.039, 9.755, 20.888], [3.017, 1.858, 26.086], [3.021, 7.11, 26.095], [3.413, 2.89, 16.828], [6.516, 5.738, 24.621], [2.782, 0.701, 22.301], [6.666, 4.568, 19.802], [0.078, 2.082, 17.004], [4.764, 4.626, 24.331], [6.513, 7.11, 26.09], [6.515, 1.859, 26.084], [4.43, 9.101, 21.271], [10.346, 3.783, 19.34], [4.762, 7.151, 24.135], [3.861, 8.582, 16.428], [4.764, 1.9, 24.13], [10.013, 1.857, 26.089], [1.266, 9.875, 24.329], [3.016, 0.489, 24.615], [1.263, 7.153, 24.14], [8.748, 8.222, 20.219], [8.208, 1.808, 21.993], [8.268, 8.403, 25.721], [3.14, 4.94, 20.582], [3.015, 9.551, 26.142], [1.263, 1.902, 24.132], [4.765, 3.151, 25.716], [10.018, 9.55, 26.146], [10.014, 7.108, 26.098], [1.158, 7.292, 22.116], [10.016, 5.741, 24.624], [1.208, 1.844, 22.045], [1.264, 3.153, 25.718], [6.518, 0.488, 24.614], [3.015, 5.741, 24.623], [6.28, 10.088, 20.894], [10.105, 5.903, 22.542], [2.731, 5.004, 18.656], [4.973, 0.617, 17.315], [7.585, 7.482, 18.772], [5.027, 7.271, 21.92], [4.678, 2.234, 18.691], [6.515, 4.299, 26.144], [1.061, 5.984, 20.526], [8.27, 0.304, 20.644], [1.73, 3.663, 21.326], [4.918, 0.8, 20.056], [10.015, 4.298, 26.146], [2.964, 10.33, 20.358], [3.014, 4.299, 26.146], [5.434, 9.392, 17.1], [5.865, 7.236, 17.5], [1.66, 9.349, 16.947], [10.11, 6.413, 16.442], [6.686, 9.37, 15.935], [4.802, 1.726, 12.294], [8.583, 6.043, 15.547], [10.26, 9.919, 17.965], [5.725, 5.561, 13.513], [8.639, 5.37, 20.682], [3.053, 6.225, 22.396], [9.341, 0.784, 17.123], [6.63, 5.307, 16.497], [0.612, 2.735, 13.944], [5.804, 3.477, 15.302], [4.583, 4.296, 11.642], [4.122, 3.919, 15.538], [10.445, 0.754, 13.871], [1.474, 10.238, 15.116], [6.586, 6.685, 20.265], [0.928, 0.726, 20.383], [1.474, 3.282, 18.011], [0.472, 4.918, 16.84], [2.976, 9.078, 18.724], [10.286, 4.601, 20.91], [5.822, 3.846, 18.087], [4.233, 10.291, 14.191], [7.194, 5.104, 10.912], [2.546, 9.04, 13.663], [7.718, 5.508, 18.256], [3.735, 6.914, 18.094], [5.707, 5.813, 11.786], [6.525, 5.945, 22.555], [4.274, 5.548, 16.259], [4.782, 3.896, 20.446], [7.411, 3.015, 20.684], [7.903, 1.294, 17.957], [0.927, 7.542, 15.867], [4.119, 6.651, 20.144]]}, "run_times": ["melt and quench of 2 cells with the learned potential PET-MAD, 64 runs (183 atoms): 2,363 to 5,221 s each on 4 vCPUs (AMD EPYC, Intel Xeon).", "r²SCAN relaxation in VASP, 128 runs (183 atoms): 1,918 to 6,652 s each on 16 vCPUs (AMD EPYC, Intel Xeon).", "HSE06 single point in VASP, 4 runs (183 atoms): 1,917 to 3,871 s each on 16 vCPUs (AMD EPYC)."]}